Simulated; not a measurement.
{"formula": "CsSrBi", "space_group": "P4/nmm", "property": "band gap", "method": {"name": "HSE06, without phonons or spin–orbit coupling, but for the values that name the coupling", "program": "dft", "known_error": "In our tests on 56 compounds of Tl, Pb or Bi, HSE06 without spin–orbit coupling missed the measured gap by 0.5 eV on average, and was usually too wide."}, "notes": ["The change that spin–orbit coupling makes to the gap is from HSE06 made self-consistent with it.", "In our tests on 16 gaps under 4 eV, HSE06 with the coupling was 0.2 eV narrower than measured on average, and it can be 1 eV narrower in an ionic crystal."], "values": {"band_gap_eV": 1.4, "gap_type": "indirect", "valence_top_at": "M", "conduction_bottom_at": "Γ", "least_direct_gap_eV": 1.46, "least_direct_gap_at": "Γ", "band_gap_with_spin_orbit_eV": 1.01, "gap_type_with_spin_orbit": "direct, or nearly so", "least_direct_gap_with_spin_orbit_eV": 1.01}, "structure": {"origin_choice": 2, "cell": {"a": 5.741, "c": 8.947}, "sites": [["Cs", "2c", 0.25, 0.25, 0.3687], ["Sr", "2a", 0.75, 0.25, 0], ["Bi", "2c", 0.25, 0.25, 0.8012]], "relaxed_in": "r²SCAN+rVV10", "starting_structure": "a calculated one from the Open Quantum Materials Database"}, "ground_state": {"method": "r²SCAN+rVV10", "program": "dft", "energy_above_hull_meV_per_atom": 0, "band_gap_eV": 1.26, "band_gap_with_spin_orbit_eV": 0.9, "magnetic_order": "none"}, "run_times": {"this_property": ["HSE06 single point with band energies, 2 runs (6 atoms): 10 s (75 k-points, bands at 5 k-points) and 10 s (18 k-points, bands at 1 k-point) on 16 vCPUs.", "HSE06+SOC single point with band energies (6 atoms, 18 k-points, bands at 1 k-point): 22 s on 16 vCPUs (AMD EPYC).", "Together these used 11 vCPU-minutes."]}}